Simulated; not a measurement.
{"formula": "VSi2", "space_group": "P6_422", "property": "core-level shift in X-ray photoemission", "of": {"line": "V 2p", "reference": "vanadium, in space group 229"}, "method": {"name": "r²SCAN without spin–orbit coupling, with a core electron lifted to the Fermi level on one atom in a supercell of 54 atoms, and the valence electrons relaxed (ΔSCF). Our own script subtracts the reference crystal's result", "program": "VASP 6.6.1", "known_error": "Our only tests on magnets were ten lines of Fe, Co, Ni, NiO, Co₃Sn₂S₂, CuBi₂O₄ and VN (to which r²SCAN gives moments), of which divalent Cu's lay 1.5 eV below the measured one, and the others from 0.7 below to 0.4 above, while in ionic oxides without moments most lines were about 1 eV too high."}, "notes": ["A positive shift is a higher binding energy than the reference's. The initial-state part is from the level's depth in the ground state, and the screening part is positive where the hole is screened less well than in the reference. Satellites, vibrations and surfaces are left out.", "The level's depth is from the crystal's own cell, and the screening part from two runs of the supercell with the same settings, with the hole and without. There the hole's atom is a species of its own, and the others may have softer PAW files.", "The reference was calculated at its measured structure."], "caution": "The crystal's structure or ground state is in some doubt; see the notes after the results.", "values": {"binding_energy_from_the_fermi_level_eV": 512.37, "binding_energy_shift_eV": 0.27, "initial_state_part_eV": 0.31, "screening_part_eV": -0.04, "counted_from": "the Fermi level", "reference_counted_from": "the Fermi level"}, "structure": {"cell": {"a": 4.53, "c": 6.325}, "sites": [["V", "3c", 0.5, 0, 0], ["Si", "6i", 0.1626, 0.3252, 0]], "relaxed_in": "r²SCAN", "starting_structure": "a measured one from the Crystallography Open Database"}, "ground_state": {"method": "r²SCAN", "program": "our DFT code", "energy_above_hull_meV_per_atom": 0, "magnetic_order": "ferromagnetic", "kind_of_order_is_decided_in_this_method": false}, "notes_on_the_results": {"notes": ["The spins were started in the crystal's ferromagnetic order. The reference, vanadium, is calculated with no moments allowed, so any shift includes what the moments themselves do. The hole changes its atom's valence moment from 0.2 to 1.2 μB. A real line then has satellites, and this is the energy of its best screened part.", "The remaining notes are on the crystal's structure and ground state.", "The magnetic order is undecided, since the lowest states are too close to rank with confidence. DFT often gives a metal weak moments that the real one lacks, so this one's may not be real."]}, "run_times": {"this_property": ["VASP, r²SCAN ground state with its core levels, 2 runs: 14 s (1 atom, 25×25×25 k-mesh) and 2.1 min (9 atoms, 968 k-points, spin-polarised) on 16 vCPUs (AMD EPYC).", "VASP, r²SCAN ΔSCF core-level binding energy from a ground state and a core-hole run, 2 runs: 2.9 min (27 atoms, 4×4×4 k-mesh) and 21 min (54 atoms, 48 k-points, spin-polarised) on 16 vCPUs (AMD EPYC).", "Together these used 7.0 vCPU-hours.", "Its runs, timed or not, include those on its reference."]}}